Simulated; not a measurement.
{"material": "amorphous SiO₂/largely crystalline HfO₂ with an oxide layer of 75% Sn and 25% Tm", "family": "dipole layers between amorphous silica and largely crystalline hafnia", "design": {"dopant": "Sn", "codopant": "Tm", "share": 25}, "added_cations_1e14_per_cm2": {"Sn": 5.44, "Tm": 1.81}, "method": "Learned potentials made this structure. NEP89 quenched the two films, and PET-MAD relaxed them, and then, with every mass set to 25 u, melted the middle of the stack at 5000 K, held it at 3200 K for 4.5 ps, cooled it to 1400 K in 9 ps and then to 100 K, and relaxed it. r²SCAN in our DFT code at 500 eV (PAW, Γ point, dipole correction) then relaxed it for up to 12 steps, towards 0.12 eV/Å. Atoms tagged 0 stayed where the potentials put them, and those tagged 2 moved as one body. The undoped stacks' and crystalline oxides' values were calculated beforehand in our DFT code, with the same PAW files. A threshold shift is the vacuum step of a blank, which is the same stack with a layer of HfO₂, less this stack's. The learned potential is poor for open 4f shells, so it melted Lu in place of Tm, and only the DFT relaxation tells the two apart. There Tm is trivalent, with its 4f electrons held in the core, so their levels are left out of the gap.", "check_against_measurements": "This method missed its check: for six elements, differences between mean shifts were 0.32 V off, where 0.25 was allowed and predicting no change gives 0.44. That supports a large change's direction, and not its size. The other quantities are unchecked. No measured shift was compared for Sn. No measured shift was compared for Tm.", "limits": "There is no silicon channel, gate metal or fixed charge, and the layer was put at the interface by hand. The potentials have no explicit long-range electrostatics. PET-MAD's energies favour large dipoles more than r²SCAN's do, so it probably exaggerates differences between layers. The slab's free faces can set its gap. The melt's height is fixed by an assumed volume for each oxide, which the added thickness mostly repeats.", "note": "This is one small glass. Its step scatters from glass to glass by 0.6 to 1.2 V, depending on the layer, so only the mean of many is a prediction. A state's shares are as our DFT code divides it among the atoms, and another division would give other shares.", "caution": "Some of these results are doubtful; see the notes after them.", "zero_of_the_shifts": "The blank only adds HfO₂ to HfO₂, which should shift nothing, yet its vacuum step lies 0.26 ± 0.05 V from that of the stack with no layer, for an unknown cause. So the zero of these shifts is unsure by about that much, and those from the blank were mostly more negative than the measured ones. This layer's mean shift is negative from the blank and positive from the stack with no layer, so the calculation doesn't show which way it moves a threshold.", "threshold_shift_of_all_cells_V": {"mean": -0.07, "standard_error": 0.075, "cells": 117, "mean_from_the_stack_with_no_layer": 0.19}, "r2SCAN": {"vacuum_step_hafnia_less_silica_eV": -0.493, "slab_gap_eV": 1.986, "highest_filled_state_shares": {"O": 0.96, "Si": 0.0, "Hf": 0.01, "Sn": 0.02, "Tm": 0.0}, "lowest_empty_state_shares": {"O": 0.57, "Si": 0.05, "Hf": 0.01, "Sn": 0.36, "Tm": 0.01}, "threshold_shift_V": -1.115, "largest_force_left_eV_per_angstrom": 0.378, "dopants": {"Sn": {"effective_coordination_number": 5.07, "oxygen_bond_angstrom": 2.043, "share_of_its_oxygens_on_Si": 0.32, "share_of_its_oxygens_on_Hf": 0.56}, "Tm": {"effective_coordination_number": 5.07, "oxygen_bond_angstrom": 2.218, "share_of_its_oxygens_on_Si": 0.64, "share_of_its_oxygens_on_Hf": 0.27}}, "Si_O_Si_bridges": 41, "oxygens_on_one_Si": 13, "O_O_bonds": 0}, "structure_from_the_learned_potentials": {"cell_angstrom": [10.5, 10.5, 29.0], "elements": "O O O Si O Si O Si O O O Si Si O Si O Si O O Si O O O Si Si O O O Si Si O Si O Si O Si O Si O Si O O Si O Si O O O O Si O O O O O O O O O O Si O Si O Si O O O O O Si O Hf Hf O Hf O O O O O O Hf O Hf Hf O Hf O Hf O O O O O Hf Hf Hf O O Hf O Hf O O O O Hf Hf O O O Hf O O O Hf O O Hf O O O Hf O O O O O O Hf O Hf O O O Hf O O Hf O O Hf O Sn O O Tm Tm O O Sn O O O O O Sn O Sn O O Sn O O O Sn", "tags": "11101001101000111110100100000011100101010110010010110101001111001000111022211212212212111122111211121212112121212212112221222121211121221212122111111111111111111111111", "positions_angstrom": [[2.436, 5.55, 9.62], [4.124, 8.731, 14.964], [4.136, 0.055, 9.451], [3.048, 6.274, 8.35], [5.527, 5.543, 9.348], [3.704, 4.766, 5.884], [3.866, 1.414, 7.395], [3.806, 7.336, 14.175], [4.077, 1.733, 18.015], [5.513, 8.206, 5.27], [5.312, 3.514, 13.466], [8.765, 9.824, 6.202], [5.03, 0.634, 8.212], [2.208, 0.648, 5.446], [2.135, 2.314, 11.5], [7.424, 8.0, 12.274], [5.61, 7.063, 8.87], [6.97, 10.137, 10.802], [8.375, 1.568, 9.837], [8.962, 6.721, 6.394], [6.684, 5.62, 11.671], [8.94, 5.704, 7.673], [10.147, 10.12, 5.358], [6.486, 4.751, 10.36], [7.987, 1.631, 8.189], [7.657, 6.452, 5.423], [0.04, 3.918, 8.83], [5.44, 9.821, 7.32], [5.764, 9.775, 5.713], [8.961, 4.293, 8.47], [1.232, 1.849, 12.722], [7.557, 8.637, 10.775], [9.936, 1.093, 14.741], [3.611, 1.467, 5.794], [2.461, 5.691, 5.281], [6.488, 6.778, 12.775], [8.666, 0.412, 7.392], [7.808, 0.924, 11.281], [1.766, 6.825, 7.528], [2.523, 10.433, 9.637], [6.324, 6.992, 7.467], [7.933, 4.436, 9.707], [0.967, 4.837, 9.942], [6.371, 1.542, 8.262], [6.106, 6.777, 5.862], [0.186, 9.185, 13.814], [8.414, 3.063, 7.54], [5.112, 5.533, 5.458], [1.876, 9.084, 10.061], [1.471, 6.856, 5.919], [6.386, 7.941, 9.899], [6.315, 0.289, 16.414], [4.819, 0.511, 5.118], [9.859, 2.339, 18.267], [8.879, 8.308, 6.798], [5.591, 3.474, 10.688], [3.632, 4.993, 7.505], [3.628, 3.132, 5.472], [1.932, 1.298, 10.185], [8.967, 0.406, 12.336], [0.752, 7.834, 14.612], [8.991, 8.592, 10.102], [1.202, 9.896, 5.864], [1.726, 8.403, 5.385], [5.296, 2.71, 12.086], [1.096, 9.805, 7.469], [4.09, 7.516, 8.548], [7.354, 10.024, 5.386], [7.004, 6.045, 14.133], [1.522, 3.75, 11.022], [9.497, 10.337, 13.825], [10.402, 6.494, 5.652], [4.176, 9.411, 23.448], [9.432, 9.406, 23.46], [5.322, 0.658, 23.882], [5.701, 0.642, 18.55], [9.608, 7.753, 19.838], [0.396, 2.406, 22.064], [7.035, 7.646, 20.232], [5.648, 5.91, 22.063], [5.318, 4.16, 23.877], [7.171, 4.483, 16.194], [4.172, 5.907, 23.448], [8.178, 2.406, 21.877], [8.409, 9.4, 19.832], [1.513, 0.658, 22.346], [7.083, 4.141, 20.23], [0.551, 7.576, 18.338], [9.395, 3.961, 13.769], [8.442, 5.937, 19.744], [0.399, 9.408, 22.065], [8.173, 5.909, 21.877], [3.689, 0.831, 15.361], [6.831, 2.39, 18.351], [10.225, 4.08, 16.252], [1.508, 7.656, 22.342], [5.84, 4.246, 18.208], [3.076, 2.45, 19.713], [4.911, 7.24, 12.924], [2.882, 0.662, 23.821], [0.323, 4.25, 18.162], [0.075, 7.652, 23.875], [3.159, 5.846, 19.664], [5.318, 7.658, 23.879], [7.004, 5.879, 18.406], [4.343, 0.545, 20.107], [8.136, 0.658, 23.839], [5.782, 7.576, 18.428], [4.173, 2.407, 23.45], [7.046, 0.707, 20.262], [2.921, 5.904, 21.859], [4.353, 9.331, 18.023], [1.509, 4.156, 22.343], [2.927, 9.419, 21.86], [4.541, 5.994, 18.093], [5.653, 9.411, 22.069], [8.361, 2.438, 19.739], [1.738, 0.828, 20.064], [2.878, 4.159, 23.816], [9.43, 2.403, 23.46], [0.393, 5.905, 22.06], [1.837, 4.166, 20.267], [8.133, 7.658, 23.834], [6.764, 4.158, 22.359], [0.075, 4.155, 23.878], [9.552, 0.539, 19.946], [2.926, 2.406, 21.859], [9.671, 6.068, 17.973], [2.879, 7.66, 23.811], [9.554, 4.227, 19.806], [3.192, 9.354, 19.785], [1.754, 7.587, 20.175], [9.427, 5.904, 23.459], [6.943, 9.462, 18.483], [8.132, 4.157, 23.833], [8.182, 9.416, 21.878], [8.911, 5.177, 15.213], [0.079, 0.655, 23.88], [4.389, 4.038, 19.668], [6.768, 0.659, 22.363], [4.283, 7.65, 19.986], [5.652, 2.408, 22.07], [6.763, 7.659, 22.36], [1.546, 0.899, 16.772], [5.582, 4.734, 15.002], [8.234, 9.64, 14.593], [4.099, 6.021, 15.049], [2.797, 9.646, 16.458], [0.244, 8.057, 9.245], [1.649, 9.371, 18.405], [2.045, 3.16, 18.026], [0.37, 2.765, 14.314], [2.095, 3.4, 14.958], [0.088, 6.156, 10.165], [1.718, 5.936, 18.217], [9.467, 9.51, 17.745], [2.181, 7.41, 13.855], [5.369, 0.031, 14.536], [3.755, 2.174, 11.839], [0.403, 0.618, 18.388], [1.171, 8.171, 16.18], [6.647, 1.75, 12.102], [3.042, 2.443, 16.384], [6.71, 7.776, 16.597], [4.713, 3.672, 16.489], [10.078, 6.731, 14.707], [7.788, 9.395, 16.498]]}, "structure_after_r2SCAN": {"cell_angstrom": [10.5, 10.5, 29.0], "elements": "O O O Si O Si O Si O O O Si Si O Si O Si O O Si O O O Si Si O O O Si Si O Si O Si O Si O Si O Si O O Si O Si O O O O Si O O O O O O O O O O Si O Si O Si O O O O O Si O Hf Hf O Hf O O O O O O Hf O Hf Hf O Hf O Hf O O O O O Hf Hf Hf O O Hf O Hf O O O O Hf Hf O O O Hf O O O Hf O O Hf O O O Hf O O O O O O Hf O Hf O O O Hf O O Hf O O Hf O Sn O O Tm Tm O O Sn O O O O O Sn O Sn O O Sn O O O Sn", "tags": "11101001101000111110100100000011100101010110010010110101001111001000111022211212212212111122111211121212112121212212112221222121211121221212122111111111111111111111111", "positions_angstrom": [[2.456, 5.526, 9.618], [4.738, 9.427, 14.41], [4.243, 0.174, 9.567], [3.048, 6.274, 8.35], [5.561, 5.586, 9.456], [3.704, 4.766, 5.884], [3.866, 1.414, 7.395], [4.227, 7.953, 13.796], [4.408, 2.083, 17.575], [5.513, 8.206, 5.27], [5.556, 3.94, 13.488], [8.765, 9.824, 6.202], [5.03, 0.634, 8.212], [2.208, 0.648, 5.446], [2.099, 2.582, 11.667], [7.882, 8.114, 11.952], [5.622, 7.089, 8.874], [6.976, 10.256, 10.858], [8.282, 1.715, 9.853], [8.962, 6.721, 6.394], [6.827, 5.734, 11.668], [8.94, 5.704, 7.673], [10.147, 10.12, 5.358], [6.597, 4.809, 10.408], [7.987, 1.631, 8.189], [7.657, 6.452, 5.423], [0.04, 3.918, 8.83], [5.44, 9.821, 7.32], [5.764, 9.775, 5.713], [8.961, 4.293, 8.47], [1.23, 2.017, 12.872], [7.693, 8.829, 10.509], [9.842, 1.51, 14.73], [3.611, 1.467, 5.794], [2.461, 5.691, 5.281], [6.814, 7.074, 12.549], [8.666, 0.412, 7.392], [7.759, 1.084, 11.27], [1.766, 6.825, 7.528], [2.681, 10.598, 9.944], [6.324, 6.992, 7.467], [8.006, 4.491, 9.733], [0.92, 4.944, 9.908], [6.371, 1.542, 8.262], [6.106, 6.777, 5.862], [0.277, 9.692, 13.681], [8.414, 3.063, 7.54], [5.112, 5.533, 5.458], [1.948, 9.255, 10.155], [1.471, 6.856, 5.919], [6.464, 8.072, 9.776], [6.862, 0.916, 16.075], [4.819, 0.511, 5.118], [10.329, 2.891, 17.976], [8.879, 8.308, 6.798], [5.922, 3.412, 10.843], [3.632, 4.993, 7.505], [3.628, 3.132, 5.472], [2.071, 1.463, 10.418], [9.07, 0.888, 12.185], [1.114, 8.389, 14.347], [9.042, 8.985, 9.715], [1.202, 9.896, 5.864], [1.726, 8.403, 5.385], [5.281, 2.964, 12.265], [1.096, 9.805, 7.469], [4.09, 7.516, 8.548], [7.354, 10.024, 5.386], [7.316, 6.552, 13.991], [1.376, 3.92, 11.111], [9.605, 10.84, 13.643], [10.402, 6.494, 5.652], [4.634, 9.979, 23.096], [9.89, 9.974, 23.108], [5.78, 1.226, 23.53], [6.141, 1.206, 18.248], [10.078, 8.311, 19.438], [0.854, 2.974, 21.712], [7.507, 8.24, 19.89], [6.106, 6.478, 21.711], [5.776, 4.729, 23.526], [7.529, 5.025, 16.028], [4.63, 6.476, 23.096], [8.636, 2.974, 21.525], [8.87, 9.957, 19.521], [1.971, 1.226, 21.994], [7.524, 4.711, 19.84], [1.031, 8.133, 17.971], [9.654, 4.382, 13.751], [8.924, 6.521, 19.425], [0.857, 9.976, 21.713], [8.631, 6.478, 21.525], [4.322, 1.421, 14.834], [7.249, 2.927, 18.028], [10.681, 4.507, 16.042], [1.966, 8.225, 21.99], [6.371, 4.841, 17.972], [3.535, 2.975, 19.357], [5.278, 7.694, 12.547], [3.34, 1.231, 23.469], [0.847, 4.806, 17.978], [0.533, 8.221, 23.524], [3.63, 6.409, 19.338], [5.776, 8.227, 23.527], [7.504, 6.515, 18.087], [4.809, 1.13, 19.772], [8.594, 1.227, 23.487], [6.225, 8.147, 18.152], [4.631, 2.976, 23.098], [7.519, 1.262, 19.913], [3.379, 6.473, 21.507], [4.81, 9.873, 17.648], [1.967, 4.724, 21.991], [3.385, 9.987, 21.508], [5.035, 6.553, 17.8], [6.111, 9.979, 21.717], [8.811, 2.971, 19.411], [2.194, 1.37, 19.686], [3.336, 4.728, 23.464], [9.888, 2.972, 23.108], [0.851, 6.473, 21.708], [2.254, 4.726, 19.864], [8.591, 8.227, 23.482], [7.222, 4.727, 22.007], [0.533, 4.723, 23.526], [10.031, 1.06, 19.556], [3.384, 2.974, 21.508], [10.157, 6.589, 17.563], [3.337, 8.228, 23.459], [9.998, 4.792, 19.51], [3.632, 9.924, 19.443], [2.221, 8.182, 19.779], [9.885, 6.472, 23.107], [7.406, 10.05, 18.138], [8.59, 4.726, 23.481], [8.64, 9.984, 21.526], [9.321, 5.694, 15.129], [0.537, 1.223, 23.528], [4.812, 4.559, 19.313], [7.226, 1.228, 22.011], [4.748, 8.235, 19.659], [6.11, 2.976, 21.718], [7.221, 8.227, 22.008], [1.904, 1.451, 16.227], [5.905, 5.345, 14.882], [8.146, 10.134, 14.179], [4.456, 6.713, 14.791], [3.28, 10.266, 16.082], [0.376, 8.3, 9.055], [2.119, 9.976, 18.0], [2.472, 3.608, 17.668], [0.559, 3.125, 14.466], [2.421, 3.812, 14.591], [0.12, 6.328, 9.994], [2.205, 6.489, 17.872], [9.943, 10.022, 17.323], [2.594, 8.181, 13.54], [6.025, 0.54, 14.337], [3.728, 2.62, 11.992], [0.891, 1.194, 18.012], [1.65, 8.741, 15.857], [6.41, 1.601, 12.473], [3.497, 2.997, 15.997], [7.084, 8.36, 16.239], [5.051, 4.266, 16.297], [10.54, 7.201, 14.456], [8.247, 9.903, 16.239]]}, "notes_on_the_results": {"known_limit": "Where our DFT code holds a lanthanide's 4f shell in the core, it uses pslibrary's PAW files with an added f projector. That projector was set by agreement with VASP, so a repeat in VASP isn't wholly independent. "}, "run_times": ["melt and quench of 2 cells with the learned potential PET-MAD, 64 runs (167 atoms): 2,134 to 5,450 s each on 4 vCPUs (AMD EPYC, Intel Xeon).", "r²SCAN relaxation in our DFT code, 127 runs (167 atoms): 148 to 1,973 s each on 16 vCPUs (AMD EPYC, Intel Xeon).", "HSE06 single point in our DFT code, 4 runs (167 atoms): 492 to 807 s each on 16 vCPUs (AMD EPYC)."]}